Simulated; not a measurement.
{"step": "MoCp(CO)2(NO)* → MoCp(CO)(NO)* + CO*", "covered_by": "H*, 20 in the cell, or 11.4 a nm²", "abbreviations": {"Cp": "cyclopentadienyl, C5H5"}, "face": "Mo(110)", "about": "Part of a network of reactions for the thermal atomic layer deposition of Mo on itself. The slab was cut from the crystal at rev-vdW-DF2's lattice (a = 3.149 Å), and is 6.7 Å thick, with its lowest 50% of atoms held. In rev-vdW-DF2's tests of this slab with Cl, CO and an adatom, a finer k-mesh than the energies' moved an energy of adsorption by up to 0.03 eV (1.5%), a wider cell (where the site was the same) by 0.02 eV (0.8%), and more held layers by 0.02 eV (0.9%), where the percentages are of those energies' mean size. ", "method": "Plane-wave PAW DFT in our DFT code. rev-vdW-DF2 made the structures and vibrations, from starts that learned potentials proposed, and r²SCAN+rVV10, optB88-vdW and RPBE are single points on those structures. optB88-vdW is close kin to rev-vdW-DF2, so their agreement shows little. RPBE has no dispersion, so it binds large fragments too weakly, to the slab and to each other. A star marks what is adsorbed. Energies are electronic, with no zero-point energy unless they say so. PET-MAD ran with D3 dispersion. The slab is Mo100, with its lowest 50 atoms held, in a cell of 1.75 nm² by 25 Å, with a dipole correction. Its k-mesh is 2×2 shifted for structures and 3×3 for energies, which are extrapolated from a Gaussian smearing of 0.2 eV. Each energy had a search for lower electronic states. rev-vdW-DF2's also tested for a magnet, and the other methods have spin only where it found one. In a bond or a structure the slab's atoms are marked (s) and the layer's (l), and z is from the slab's highest atom under the layer alone. Atoms count as bonded within 1.22 times the sum of their covalent radii plus 0.1 Å, and hollows of different stacking aren't told apart. Wavenumbers are with the slab held still, so by the reduced mass the stretch of a bond to one of its atoms is too low, by up to about half where that atom is much the lighter. The layer is held still too, so the stretch of a heavy atom's bond to one of its light atoms can be several times too low. The layer's copies are spectators, and whatever the equation names is added to them. Every structure has that same count, which stay whole on the slab but are arranged anew, and its energy is taken against the layer alone, as its own search arranged it, which needn't be the lowest way. What is added can squeeze the spectators into the rest of a small cell, which can cost more than on a wide face at this coverage. Only a metal atom that is added, bare or in a complex, may bond to spectators, and not if one of its ligands is their like. Any other bond to one counts as another species, and so as another step. Whether such a layer would form, or last at a process's temperature, isn't tested here. Each reactant and product is at its lowest found, in a cell of its own with the whole layer. But MoCp(CO)2(NO)* was sought by landing the free molecule, so a lower form may lie behind a barrier. A path may pass through such a form, and the values still count from the given one.", "the_layer_alone_in_rev-vdW-DF2": {"copies_by_their_bonds": {"H to 3 Mo": 20}}, "search": "The learned potential PET-MAD began 18 scans and 40 guesses with the bonds half made, tried tops in 80 further arrangements of the spectators, and refined the lowest. DFT tried 3 of its lowest paths, and a lower one may exist. Moves between sites, of the spectators too, are taken to be faster than the step.", "known_errors": ["Against 15 barriers of small molecules on Ru, Rh, Ir and NiAl, derived from measurements (three are those of functionals that match molecular beams, one of them RPBE), the mean absolute error was 0.41 eV (46% of the mean size) in rev-vdW-DF2, 0.50 (55%) in r²SCAN+rVV10, 0.35 (39%) in optB88-vdW and 0.16 (18%) in RPBE. On average rev-vdW-DF2 put the 7 from the gas 0.56 eV (77%) too low, the 5 splittings on the surface 0.29 eV (31%) too low and the 3 recombinations 0.28 eV (22%) too high. In rev-vdW-DF2, 29 differences between them of over 0.2 eV (0.87 on average) were 58% off, and 86% had the right sign. So rev-vdW-DF2 missed our pass mark (0.2 eV and 25%, with differences under 50% off and 85% right in sign). RPBE met it. Trends between faces are barely tested. No measured case had a halogen, a precursor or a large ligand, or was on Mo or a silicide.", "In all 26 whole reactions that were checked against tabulated enthalpies (of metal halides, carbonyls and RuO₄), all four methods put the way from the gaseous precursor to the film too far uphill, by a mean 1.6 to 1.9 eV a molecule (47% to 57% of the mean size). Their spread doesn't show this error, and how it's shared among the steps is unknown.", "That check is of clean faces. Among spectators only two values were checked, water's binding among O on Ru and CO's barrier to burning among O on Rh (with 0.44 of a layer, against the measured 0.5), and the mean absolute error was 0.18 eV (20% of the mean size) in rev-vdW-DF2, 0.33 (37%) in r²SCAN+rVV10, 0.18 (21%) in optB88-vdW and 0.27 (30%) in RPBE. These are too few for a pass.", "A lower arrangement may exist. A fragment that is no step's reactant has seldom had such a start.", "Of 161 random states and tops on covered faces, a search twice as long from another seed found one lower by over 0.1 eV for 29 (18%), by 1.12 eV at most, and only a higher one for 25. It found one for 1 of the 2 that had none.", "In 14 random cases with no spin in the narrower cells, VASP's r²SCAN+rVV10 gave the saddles' heights over their two ends within 0.008 eV of this program's on average (1.0% of their mean size), and 0.04 eV at worst."], "outcome": "The top is a saddle that was converged on DFT's forces, with a negative curvature along its mode. DFT relaxations from its two sides gave the structures before and after it. Those could stop at 0.05 eV/Å, so either may be a shelf and no true minimum.", "top_above_the_reactants_eV": {"covered": {"rev-vdW-DF2": 1.14, "r²SCAN+rVV10": 1.23, "optB88-vdW": 1.14, "RPBE": 1.24, "range": "0.10 eV, 8% of their mean size (0.09 eV without RPBE)"}, "clean": {"rev-vdW-DF2": 0.55, "r²SCAN+rVV10": 0.54, "optB88-vdW": 0.53, "RPBE": 0.59}}, "top_above_the_free_molecule_eV": {"covered": {"rev-vdW-DF2": -4.19, "r²SCAN+rVV10": -4.77, "optB88-vdW": -3.97, "RPBE": -1.35, "range": "3.42 eV, 96% of their mean size (0.80 eV without RPBE)", "signs": "agree"}, "clean": {"rev-vdW-DF2": -5.59, "r²SCAN+rVV10": -6.23, "optB88-vdW": -5.42, "RPBE": -2.91}}, "rise_of_the_top_from_the_clean_face_eV": {"rev-vdW-DF2": 1.4, "r²SCAN+rVV10": 1.47, "optB88-vdW": 1.45, "RPBE": 1.57, "range": "0.17 eV, 12% of their mean size (0.07 eV without RPBE)", "signs": "agree"}, "entrance": "PET-MAD pressed the molecule through the layer onto the slab and lifted it off in several ways, and DFT relaxed only the highest point of the lowest one or two, with the height of its centre held and springs that keep its bonds from stretching far, which can raise it. A point whose layer then moved by over 0.8 Å is passed over, so the easiest way in may be lower. It lay 3.2 Å from the slab, and at -0.35 eV against the free molecule in rev-vdW-DF2. So no clear barrier over the gas was seen, but the potential may hide one further in.", "rates": {"about": "By transition-state theory, at kT/h over the highest in free energy of the top and the two sides, with no tunnelling, diffusion or count of equivalent paths. Where two fragments meet, a constant is per site, and is to be multiplied by both coverages. The adsorbate's atoms vibrate harmonically on a rigid slab, with imaginary modes and those under 50 cm⁻¹ raised to that, which understates the entropy of what is loosely bound. They leave out the layer's own vibrations and the entropy of its arrangements. The products apart have no energy here, so no rise to them is counted.", "°C": [200, 300, 400], "forward": {"rev-vdW-DF2_zero_point_change_to_the_top_eV": -0.02, "rev-vdW-DF2_prefactor_over_the_top_at_300_°C_per_s": "7.3e+12", "log10_rate_constant_per_s": {"rev-vdW-DF2": [0.9, 3.0, 4.5], "r²SCAN+rVV10": [-0.1, 2.2, 3.8], "optB88-vdW": [0.9, 3.0, 4.5], "RPBE": [-0.1, 2.2, 3.8], "range": [1.0, 0.8, 0.7], "range_without_RPBE": [1.0, 0.8, 0.7]}}, "from_the_gas": {"about": "Of an ideal gas that is trapped at every collision, and then either leaves or takes this step, on 15 sites a nm². It assumes a free way to where the path begins, which may be a ready hole in the layer, so the real chance may be orders of magnitude lower.", "collisions_per_site_and_s_at_10_Pa": [5100.0, 4700.0, 4300.0], "log10_chance_per_collision_if_the_way_in_is_free": {"rev-vdW-DF2": [0.0, 0.0, 0.0], "r²SCAN+rVV10": [0.0, 0.0, 0.0], "optB88-vdW": [0.0, 0.0, 0.0], "RPBE": [0.0, 0.0, 0.0], "range": [0.0, 0.0, 0.0], "range_without_RPBE": [0.0, 0.0, 0.0]}}}, "in_rev-vdW-DF2": {"apart": {"MoCp(CO)2(NO)*": "Mo to 3 Mo; C to 3 Mo (×2); O to 2 Mo (×2); O to 1 Mo; N to 3 Mo"}, "along_the_path": {"before": {"eV_against_the_top_on_the_structures_mesh": -0.08, "parting_Mo1–C14_Å": 2.1, "bonded": "Mo to 4 Mo; C to 3 Mo (×2); O to 1 Mo (×2); N to 3 Mo; O to 2 Mo"}, "top": {"eV_against_the_top_on_the_structures_mesh": 0.0, "parting_Mo1–C14_Å": 2.4, "bonded": "Mo to 4 Mo; C to 3 Mo (×2); O to 1 Mo (×2); N to 3 Mo; O to 2 Mo"}, "after": {"eV_against_the_top_on_the_structures_mesh": -0.49, "parting_Mo1–C14_Å": 3.34, "bonded": "Mo to 4 Mo; C to 3 Mo (×2); O to 1 Mo (×2); N to 3 Mo; O to 2 Mo"}}, "at_the_top": {"bonds_to_the_slab_Å": {"Mo1–Mo(s)": [2.68, 2.82, 2.93, 3.21], "C12–Mo(s)": [2.13, 2.25, 2.37], "O13–Mo(s)": [2.16], "C14–Mo(s)": [2.04, 2.22, 2.46], "O15–Mo(s)": [2.26], "N16–Mo(s)": [2.04, 2.11, 2.46], "O17–Mo(s)": [2.12, 2.22]}, "own_bonds_Å": {"Mo1–C2": 2.35, "Mo1–C4": 2.35, "C2–C4": 1.43, "Mo1–C6": 2.34, "C4–C6": 1.42, "Mo1–C8": 2.32, "C6–C8": 1.44, "Mo1–C10": 2.34, "C2–C10": 1.42, "C8–C10": 1.42, "Mo1–C12": 2.18, "C12–O13": 1.29, "Mo1–C14": 2.4, "C14–O15": 1.27, "Mo1–N16": 2.04, "N16–O17": 1.42}, "bader_charge_e": -2.56, "bader_charges_e": {"Mo1": 1.17, "C2": -0.11, "C4": -0.12, "C6": -0.12, "C8": -0.13, "C10": -0.11, "C12": -0.04, "O13": -1.08, "C14": 0.03, "O15": -1.1, "N16": -0.73, "O17": -0.68}, "work_function_eV": {"the_layer_alone": 4.84, "with_it": 4.38}, "wavenumbers_cm-1": "142i 48 54 90 142 154 164 194 208 267 317 322 326 328 339 352 378 386 396 421 461 492 520 557 585 590 810 818 822 831 836 844 902 916 990 1007 1044 1057 1110 1242 1247 1305 1341 1358 1410 1423 3136 3139 3152 3159 3163", "to_the_nearest_spectators_Å": ["C14–H(l) 2.36", "O13–H(l) 2.50", "O17–H(l) 2.54"], "structure_Å": "Mo1 0.00 0.00 2.14; C2 0.22 -1.02 4.25; H3 0.26 -2.10 4.32; C4 1.34 -0.14 4.07; H5 2.38 -0.45 3.99; C6 0.85 1.19 3.97; H7 1.43 2.09 3.81; C8 -0.59 1.13 4.08; H9 -1.25 1.99 4.04; C10 -0.96 -0.23 4.26; H11 -1.98 -0.60 4.34; C12 0.66 -1.99 1.55; O13 0.45 -3.11 2.16; C14 -0.33 2.28 1.46; O15 -0.19 3.34 2.14; N16 -1.84 -0.13 1.26; O17 -3.22 -0.17 1.60; Mo(s) -0.73 -1.32 -0.08; Mo(s) -1.39 1.38 -0.05; Mo(s) 2.09 -1.34 0.10; Mo(s) 1.36 1.24 0.00; Mo(s) 0.37 -3.87 0.14; Mo(s) 0.42 3.79 0.01; Mo(s) -3.40 -1.60 0.04; Mo(s) -4.15 1.11 0.05; H(l) 1.89 2.92 0.97; H(l) 1.74 -4.93 1.01; H(l) -5.68 0.22 1.09"}}, "doubts": ["Some of these results are doubtful; see the notes after them."], "notes_on_the_results": {"doubts": ["In rev-vdW-DF2 2 of 4 starts of MoCp(CO)2(NO)* didn't stay as they were. The lowest of those became MoCpN(CO)2* + O*, 3.44 eV below the given state, which may be short-lived.", "In rev-vdW-DF2 2 of 4 starts of MoCp(CO)2(NO)* on the clean face didn't stay as they were. The lowest of those became MoCpN(CO)2* + O*, 3.82 eV below the given state, which may be short-lived.", "On PET-MAD 39 of 112 starts of MoCp(CO)2(NO)* on the clean face broke up, so it may split as it lands. Its state is only the lowest that stayed whole."]}, "run_times": ["a search for a fragment's layers with the learned potential PET-MAD (142 atoms): 2,122 s on 16 vCPUs (AMD EPYC).", "anneals by molecular dynamics, and relaxations with a learned potential, and not DFT (120 atoms): 104 s on one shared H100.", "relaxations with a learned potential, and not DFT (120 atoms): 1 s on one shared H100.", "rev-vdW-DF2 relaxation of a slab in our DFT code, 4 runs (120 atoms): 72 to 83 s each on 16 vCPUs (AMD EPYC).", "rev-vdW-DF2 single point on a slab in our DFT code, with a search for lower electronic states, 4 runs (120 to 137 atoms): 46 to 1,208 s each on 16 vCPUs (AMD EPYC, Intel Xeon).", "a search for a fragment's poses with the learned potential PET-MAD (117 atoms): 1,291 s on 16 vCPUs (AMD EPYC).", "a search for a step's saddles with the learned potential PET-MAD, 2 runs (117 to 137 atoms): 1,773 to 2,881 s each on 16 vCPUs (AMD EPYC).", "a search for a fragment's poses among spectators with the learned potential PET-MAD (137 atoms): 1,432 s on 16 vCPUs (AMD EPYC).", "rev-vdW-DF2 search for a saddle and its ends in our DFT code, with the learned potential PET-MAD choosing the steps (137 atoms): 3,117 s on 16 vCPUs (Intel Xeon).", "r²SCAN+rVV10 single point on a slab in our DFT code, with a search for lower electronic states, 2 runs (120 to 137 atoms): 276 to 844 s each on 16 vCPUs (AMD EPYC, Intel Xeon).", "optB88-vdW single point on a slab in our DFT code, with a search for lower electronic states, 2 runs (120 to 137 atoms): 72 to 140 s each on 16 vCPUs (AMD EPYC).", "RPBE single point on a slab in our DFT code, with a search for lower electronic states, 2 runs (120 to 137 atoms): 81 to 131 s each on 16 vCPUs (AMD EPYC).", "rev-vdW-DF2 force constants of an adsorbate by finite differences in our DFT code, 3 runs (137 atoms): 1,499 to 2,829 s each on 16 vCPUs (AMD EPYC, Intel Xeon)."]}